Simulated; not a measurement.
{"formula": "Sc2C", "space_group": "Fd-3m", "property": "orbital make-up of the electronic states", "method": {"name": "r²SCAN, with Löwdin's projections of the states", "program": "our DFT code", "known_error": "In our tests on 61 crystals, our DFT code and VASP agreed within 0.05 eV on a centre and 1 point on a share nine times in ten, but another choice of orbitals often changes a share by 10 to 60% of itself, and typically moves a centre by 0.1 eV, or by 0.3 for an early metal's d and 0.7 for a metal's p."}, "notes": ["Our DFT code projects the states on free atoms' orbitals, made orthogonal by Löwdin's method, and our own script averages over energy, so counts and shares are approximate.", "A shell's centre is the mean energy of the middle 80% of its filled states, over all its element's atoms, and its marks are the means around their 10% and 90% points. Its count includes its share of the bonds, so a formally empty shell has one too.", "Energies are from the Fermi level, and states are counted down to −17 eV. A shell may have gaps between its marks, so its centre is a mean and needn't be a level. Weight in a distant band can pull a mark far out, and the centre too.", "Densities of states are of both spins, and are converged to about 5%, except beside narrow peaks and in dips. Those at the Fermi level are averaged over about 0.1 eV, so beside a steep edge they take in its tail.", "The rest of the states lies in shells that aren't named, such as most elements' outer s, or in no orbital, as between the atoms. Most metals' empty p shells aren't projected on, so their neighbours' counts and shares take in part of that weight.", "The d shell of Sc is wide enough to take in part of the neighbours' states, so its weight in the filled states and at the Fermi level can be too high."], "values": {"filled_shells": {"Sc 3d": {"electrons_per_atom": 1.7, "centre_eV": -1.75, "lower_mark_eV": null, "upper_mark_eV": -0.1}, "C 2p": {"electrons_per_atom": 3.5, "centre_eV": -2.24, "lower_mark_eV": -3.5, "upper_mark_eV": -1.3}}, "states_at_the_fermi_level_per_eV_per_atom": 0.55, "mean_states_per_eV_per_atom_in_ranges_from_the_fermi_level": {"−1.5 to 0 eV": 0.63, "−0.3 to 0 eV": 1.1, "0 to 0.3 eV": 0.38, "0 to 1.5 eV": 0.52}, "shares_at_the_fermi_level_percent": {"Sc 3d": 78, "C 2p": 4, "the rest": 18}, "states_at_the_fermi_level_per_eV_per_atom_of_its_element": {"Sc 3d": 0.64, "C 2p": 0.062}}, "structure": {"origin_choice": 2, "cell": {"a": 9.466}, "sites": [["Sc", "32e", 0.2414, 0.2414, 0.2414], ["C", "16c", 0, 0, 0]], "relaxed_in": "r²SCAN", "starting_structure": "a calculated one from the Alexandria database"}, "ground_state": {"method": "r²SCAN", "program": "our DFT code", "energy_above_hull_meV_per_atom": 0, "magnetic_order": "none"}, "notes_on_the_results": {"notes": ["Part of Sc 3d lies far down, among the s bands, which pull its lower mark down to −6.3 eV, so that isn't given as a value.", "Within 1.5 eV of the Fermi level the density of states, per eV and atom and averaged over about 0.1 eV, is highest (1.70) at the lower end of that range. Within 1.5 eV of the Fermi level it is lowest (0.10) at −1.15 eV."]}, "run_times": {"this_property": ["Our DFT code, r²SCAN single point with density of states (12 atoms, 7×7×7 k-mesh, 12×12×12 k-mesh for the density of states): 10 s on 16 vCPUs (AMD EPYC)."]}}